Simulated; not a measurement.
{"formula": "BaTb2NiO5", "space_group": "Immm", "property": "band gap and magnetic moments under pressure", "method": {"name": "r²SCAN+U (U = 2.4 eV on Ni), from cells of slightly less and more volume with the shape and atoms relaxed, at 0 K", "program": "our DFT code", "known_error": "In our tests of r²SCAN on nine mostly stiff crystals without moments, the gap's dE/d ln V was on average 1.0 eV from the measured one and its dE/dP 7 meV per GPa, though a soft crystal's error per GPa can be many times that, and those tests say nothing of a magnet's slopes; none of those tests used our PAW files with 4f in the core."}, "notes": ["With 4f held in the core, the band edges are those of the other electrons, and the real crystal may have a 4f level between them.", "The remaining notes are on the crystal's structure and ground state.", "Tb is calculated as trivalent, with its 4f electrons held in the core, so their moment and levels are left out. Its PAW file is pslibrary's, regenerated with an added f projector that was set by agreement with VASP.", "Tb's filled 4f level can really lie above the anions' bands, and narrow the gap greatly.", "In our tests on oxides of divalent Mn or Ni, the gap in r²SCAN with a U was mostly too narrow, by up to 1.8 eV.", "r²SCAN+U can choose the wrong magnetic order, or give one to a crystal that really has none."], "values": {"gap_slope_with_pressure_meV_per_GPa": -29.6, "gap_slope_with_log_volume_eV": 4.3, "least_direct_gap_slope_with_log_volume_eV": 3.38, "log_moment_slope_with_log_volume": 0.04, "hydrostatic_bulk_modulus_GPa": 145}, "structure": {"cell": {"a": 3.775, "b": 5.781, "c": 11.396}, "sites": [["Ba", "2a", 0, 0, 0], ["Tb", "4j", 0.5, 0, 0.2971], ["Ni", "2c", 0.5, 0.5, 0], ["O", "2d", 0.5, 0, 0.5], ["O", "8l", 0, 0.2401, 0.3512]], "relaxed_in": "r²SCAN+U (U = 2.4 eV on Ni)", "starting_structure": "a calculated one from the Materials Project"}, "ground_state": {"method": "r²SCAN+U", "program": "our DFT code", "energy_above_hull_meV_per_atom": 3, "band_gap_eV": 2.68, "magnetic_order_without_4f_moments": "antiferromagnetic"}, "notes_on_the_results": {"notes": ["With 2% less and more volume (steps of 0.02 in ln V), and the shape and atoms relaxed, in the same magnetic order, the pressure changes by +3.03 and −2.78 GPa, which is a bulk modulus of 145 GPa. Each 1% of volume changes a by 0.30%, b by 0.37% and c by 0.33%.", "The r²SCAN+U gap changes by −89 meV when squeezed and by +83 meV when stretched, so dE/d ln V is 4.30 eV and dE/dP is −29.6 meV per GPa.", "The least direct gap changes by −70 meV when squeezed and by +65 meV when stretched, so its dE/d ln V is 3.38 eV and its dE/dP is −23.2 meV per GPa.", "The integral of the spin density's size, which is 0.23 μB per atom, changes by −0.09% when squeezed and by +0.08% when stretched, so d ln m/d ln V is 0.04."]}, "run_times": {"this_property": ["Our DFT code, r²SCAN+U relaxation in a fixed cell, 7 runs (18 atoms, 180 k-points, spin-polarised): from 24 s to 50 s (both of those: 3 steps) on 16 vCPUs (AMD EPYC), summing to 3.9 min.", "Our DFT code, r²SCAN+U single point with band energies, 3 runs (18 atoms, 180 k-points, spin-polarised): from 22 s (bands at 48 k-points) to 29 s (bands at 45 k-points) on 16 vCPUs (AMD EPYC), summing to 74 s.", "Together these used 82 vCPU-minutes."]}}